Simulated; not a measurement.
{"formula": "Sr2Cu4Sn3Ge", "space_group": "P-4m2", "property": "Bader charges", "method": {"name": "r²SCAN, with Bader's analysis of the density", "program": "our DFT code", "known_error": "In our tests on over 100 crystals, our DFT code's and VASP's mean charges of an element differed by 0.01 e in the median, and by about 0.3 e at most, in perchlorates, where our DFT code's match a calculation with all the electrons."}, "notes": ["Sites are numbered by element in the order of the structure's list, and are given only where an element's atoms differ by 0.05 e or more.", "A Bader charge is not an oxidation state: in a salt it's usually smaller, and in an alloy it also counts how the atoms share the space.", "Our own script averages the atoms' charges, and gives any maximum of the density on a bond between two like atoms of a non-metal or metalloid to those atoms.", "Electrons between the atoms, as in an electride, count as an atom's unless the density has a maximum there.", "The values leave out spin–orbit coupling."], "values": {"mean_charges_e": {"Sr": 1.38, "Cu": -0.37, "Sn": -0.29, "Ge": -0.42}, "charges_of_unlike_sites_e": {"Cu1": -0.33, "Cu2": -0.33, "Cu3": -0.41, "Sn1": -0.1, "Sn2": -0.38}, "mean_basin_volumes_Å3": {"Sr": 19.1, "Cu": 17.9, "Sn": 26.6, "Ge": 23.1}}, "structure": {"cell": {"a": 4.468, "c": 10.643}, "sites": [["Sr", "2g", 0, 0.5, 0.2488], ["Cu", "1a", 0, 0, 0], ["Cu", "1b", 0.5, 0.5, 0], ["Cu", "2g", 0, 0.5, 0.6258], ["Sn", "1c", 0.5, 0.5, 0.5], ["Sn", "2g", 0, 0.5, 0.8723], ["Ge", "1d", 0, 0, 0.5]], "relaxed_in": "r²SCAN", "starting_structure": "a calculated one from the Alexandria database"}, "ground_state": {"method": "r²SCAN", "program": "our DFT code", "energy_above_hull_meV_per_atom": 51, "magnetic_order": "none"}, "run_times": {"this_property": ["Our DFT code, r²SCAN single point with Bader charges (10 atoms, 432 k-points): 50 s on 4 vCPUs (AMD EPYC)."]}}